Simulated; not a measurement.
{"film": "amorphous WO₃", "guest": "Ge", "charge": "+4", "method": "Plane-wave PAW DFT in our DFT code, at Γ, in fixed periodic cells with one added atom of the guest. Many starts were proposed by a learned potential, and r²SCAN found every structure here, with a cutoff of 330 eV, coarse grids and a held total spin. Energies are single points at those structures, with a free spin and the program's search for lower electronic states, in r²SCAN, r²SCAN+rVV10 and PBEsol at 570 eV, and in HSE06 and DD-PBE0 at 510 eV. (The cutoffs are smooth, and the program's warnings quote their upper ends, 10% higher.) Another method may prefer another site, spin or path than r²SCAN's. DD-PBE0 is PBE0 with 1/ε∞ of exact exchange, here 0.29. A full shell with a wide gap was tested for a magnetic state only in r²SCAN. There is no spin–orbit coupling, and no thermal or zero-point term. A cell's highest filled and lowest empty Kohn–Sham levels are given where they lie at the guest, shifted for its images, which can put them outside the gap.", "cells": "The film is modelled by 6 periodic cells, with no surface, which were chosen from 7 for a low energy and a wide gap. First the learned potential PET-MAD-S 1.6 quenched them from the melt at a median rate of about 70 K/ps, with springs to keep hot anions from pairing. r²SCAN, in an earlier build of our DFT code, then aged each by keeping whichever of over 100 local disturbances lowered it, and r²SCAN+rVV10 relaxed it to zero stress. The cells that are wide enough to use are open ones, with large voids and many terminal O. This record uses 2 of them.", "check_against_measurements": "This film and charge haven't been checked. In the method's main check, which it missed, singly charged ions' barriers in SiO₂ and As₂Se₃ were about a quarter too low. Six looser comparisons were from 56% too low to 31% too high, and four disputed or doubtful measurements were missed by factors of 2 to 9.", "known_errors": "Cells' barriers scatter by a median 21% of their mean. A missed chain leaves a barrier too high, and a missed site too low. Searched twice as hard from another seed, 11 barriers under 2.8 eV moved by a mean of 7% (37% at worst). Higher ones are usually too high: 11 moved by a mean of 12% (39% at worst), mostly downwards. The RPA, at r²SCAN's structures, differed from 113 full shells' barriers by a mean of 4%, and VASP's r²SCAN from 14 barriers by 1%. In cells four times as large, 9 barriers at charge +1 moved by a mean of 1.4%, and 3 other saddles weren't found again. Real films have rarer and deeper traps, and other defects, than a few small cells do.", "film_alone": {"atoms_in_a_cell": {"O": 81, "W": 27}, "density_g_per_cm3": 5.0, "gap_at_Γ_eV": {"r²SCAN": 2.71, "r²SCAN+rVV10": 2.71, "PBEsol": 2.35, "HSE06": 3.7, "DD-PBE0": 4.81}}, "definitions": "A cell's barrier is the highest top on the lowest chain of hops found that takes the guest from its lowest site to a site at least 10 Å away, and counts from the lowest site. The search, in r²SCAN, pulled the guest from the low sites in many directions, ran elastic bands between some of them, converged the saddles that mattered, and relaxed to both sides of each. The other methods were run only at the first site and r²SCAN's one or two highest tops, so they can miss their own highest. It's that atom's own barrier, with no field and no other defect. The charge is the whole cell's, and the barrier has no correction for its images. The film's strain energy is that of its atoms as they stand, with the guest taken away, over the untouched film. Its lasting change compares the last site with the first, each emptied and relaxed. Two of the film's atoms count as bonded up to 0.33 Å over their covalent radii's sum, unless both are Si, Ge, B or P and they share two or more N, O or C neighbours. A bond is listed as broken or made only if their distance also changes by over 0.5 Å, and a metal's contacts with metals, Si or Ge aren't listed.", "this_charge's_mean_energy_over_the_stablest_at_mid-gap_eV": {"r²SCAN": 0.0, "HSE06": 0.0}, "methods_spread_percent_of_r²SCAN's": 16, "methods_agree_on_the_cells'_order": true, "by_cell": {"cell 1": {"search": "11 paths that a learned potential proposed, 388 pulls and 6 bands met 315 sites and 38 converged saddles, in 23,997 force calls, of which the last 5,161 gained little or nothing. It had gone on from a lower site that was found after it first ended.", "r²SCAN": {"lowest_site": {"film's_bonds_changed": {"broken": {"W–O": 15}, "made": {"W–O": 11}}, "neighbours_Å": "O 1.75, O 1.79, O 1.80, O 1.86, O 1.99", "guest's_Bader_charge_e": 2.61, "cell's_moment_μB": 0, "film's_strain_energy_eV": 6.27, "atoms_within_3.6_Å_of_the_guest_xyz": "O 0.19 -1.40 1.04; O 1.17 0.79 -1.10; O -1.55 0.88 0.24; O -0.69 -0.97 -1.43; O 0.80 1.12 1.44; W 2.64 1.88 -0.84; W -0.90 -2.92 1.52; W 2.26 0.94 2.48; W -1.73 -2.42 -1.82; O -1.03 -3.32 -0.40; W -3.33 1.11 0.00"}, "highest_top": {"distance_from_the_lowest_site_Å": 6.4, "film's_bonds_changed_since_then": {"broken": {"W–O": 4}, "made": {"W–O": 7}}, "neighbours_Å": "O 1.73, O 1.74, O 1.75, O 2.08", "guest's_Bader_charge_e": 2.5, "cell's_moment_μB": 0, "film's_strain_energy_eV": 8.87, "atoms_within_3.6_Å_of_the_guest_xyz": "O 0.94 -1.46 0.10; O -1.51 0.69 -0.53; O 0.89 1.18 0.93; O 0.34 0.09 -2.05; O -0.80 -0.42 2.42; W -1.49 1.57 -2.30; W 0.22 2.75 1.70; W 2.80 -1.92 0.03; O -0.26 2.81 -1.93; W 1.50 -0.91 -3.10"}, "hops": [{"top_eV": 3.23, "top_is": "the highest point of a pull or a band, as no saddle converged", "neighbours_at_the_top_Å": "O 1.74, O 1.75, O 1.77, O 1.83", "next_site_eV": 1.73, "neighbours_there_Å": "O 1.73, O 1.76, O 1.76, O 1.80", "guest_moves_Å": 4.1, "film's_largest_move_Å": 2.2, "lesser_sites_passed": 2}, {"top_eV": 3.01, "neighbours_at_the_top_Å": "O 1.74, O 1.76, O 1.79, O 1.84", "next_site_eV": 1.85, "neighbours_there_Å": "O 1.75, O 1.76, O 1.77, O 1.78", "guest_moves_Å": 1.5, "film's_largest_move_Å": 1.5, "lesser_sites_passed": 1}, {"top_eV": 3.89, "top_is": "the highest point of a pull or a band, as no saddle converged", "neighbours_at_the_top_Å": "O 1.69, O 1.71, O 1.76", "next_site_eV": 2.07, "neighbours_there_Å": "O 1.75, O 1.76, O 1.78, O 1.79", "guest_moves_Å": 1.7, "film's_largest_move_Å": 1.6}, {"top_is": "the highest point of a pull or a band, as no saddle converged", "neighbours_at_the_top_Å": "O 1.73, O 1.74, O 1.75, O 2.08", "next_site_eV": 1.42, "neighbours_there_Å": "O 1.78, O 1.81, O 1.82, O 1.83, O 1.95", "guest_moves_Å": 2.0, "film's_largest_move_Å": 1.8}, {"top_eV": 4.09, "top_is": "the highest point of a pull or a band, as no saddle converged", "neighbours_at_the_top_Å": "O 1.73, O 1.74, O 1.75, O 2.09", "next_site_eV": 2.23, "neighbours_there_Å": "O 1.72, O 1.74, O 1.75, O 1.78", "guest_moves_Å": 3.1, "film's_largest_move_Å": 1.8, "lesser_sites_passed": 3}, {"top_eV": 3.32, "neighbours_at_the_top_Å": "O 1.73, O 1.74, O 1.77, O 1.83", "next_site_eV": 3.32, "neighbours_there_Å": "O 1.73, O 1.73, O 1.77, O 1.80", "guest_moves_Å": 1.1, "film's_largest_move_Å": 2.0}], "film's_bonds_changed_at_the_end": {"broken": {"W–O": 6}, "made": {"W–O": 11}}, "lasting_change_in_the_film_eV": 2.28}}, "cell 2": {"search": "5 paths that a learned potential proposed, 221 pulls and 11 bands met 257 sites and 27 converged saddles, in 18,499 force calls, of which the last 1,316 gained little or nothing.", "r²SCAN": {"lowest_site": {"film's_bonds_changed": {"broken": {"W–O": 24}, "made": {"W–O": 23}}, "neighbours_Å": "O 1.75, O 1.77, O 1.78, O 1.86, O 1.99", "guest's_Bader_charge_e": 2.61, "cell's_moment_μB": 0, "film's_strain_energy_eV": 6.0, "atoms_within_3.6_Å_of_the_guest_xyz": "O -0.69 1.22 -1.05; O -0.35 -0.53 1.66; O 1.16 -1.20 -0.62; O 1.18 1.25 0.71; O -1.50 -1.17 -0.57; W 0.20 2.02 -2.55; W 1.71 -2.78 0.13; O 1.32 0.83 -2.90; O 0.99 -2.84 1.70; W -0.89 -1.91 2.75; W -3.17 -0.96 -1.16; W 1.71 2.98 0.88"}, "highest_top": {"distance_from_the_lowest_site_Å": 5.4, "film's_bonds_changed_since_then": {"broken": {"W–O": 7}, "made": {"W–O": 7}}, "neighbours_Å": "O 1.72, O 1.75, O 1.78, O 2.07, O 2.19", "guest's_Bader_charge_e": 2.48, "cell's_moment_μB": 0, "film's_strain_energy_eV": 9.0, "atoms_within_3.6_Å_of_the_guest_xyz": "O -0.05 0.26 1.70; O 0.82 0.91 -1.26; O -0.67 -1.02 -1.30; O 1.31 -1.46 0.64; O -1.82 1.18 -0.29; W -0.36 0.02 -2.86; W 0.37 -1.42 2.58; O -2.83 0.05 1.74; O -1.36 -1.85 2.74"}, "hops": [{"top_eV": 3.03, "neighbours_at_the_top_Å": "O 1.72, O 1.75, O 1.78, O 2.07, O 2.19", "next_site_eV": 1.26, "neighbours_there_Å": "O 1.70, O 1.73, O 1.74, O 1.78", "guest_moves_Å": 7.1, "film's_largest_move_Å": 4.4, "lesser_sites_passed": 7}, {"top_eV": 2.64, "top_is": "the highest point of a pull or a band, as no saddle converged", "neighbours_at_the_top_Å": "O 1.74, O 1.74, O 1.78, O 1.83", "next_site_eV": 1.47, "neighbours_there_Å": "O 1.72, O 1.73, O 1.74, O 1.91", "guest_moves_Å": 2.0, "film's_largest_move_Å": 2.2}, {"top_eV": 2.85, "top_is": "the highest point of a pull or a band, as no saddle converged", "neighbours_at_the_top_Å": "O 1.69, O 1.75, O 1.76, O 1.78", "next_site_eV": 0.48, "neighbours_there_Å": "O 1.73, O 1.74, O 1.76, O 1.77", "guest_moves_Å": 1.0, "film's_largest_move_Å": 1.0}, {"top_eV": 2.43, "neighbours_at_the_top_Å": "O 1.77, O 1.78, O 1.87, O 1.88, O 1.89", "next_site_eV": 0.6, "neighbours_there_Å": "O 1.77, O 1.77, O 1.83, O 1.88, O 1.93", "guest_moves_Å": 0.4, "film's_largest_move_Å": 3.5}, {"top_eV": 2.91, "neighbours_at_the_top_Å": "O 1.76, O 1.76, O 1.77, O 1.79, O 2.29", "next_site_eV": 1.37, "neighbours_there_Å": "O 1.75, O 1.78, O 1.82, O 1.86, O 1.92", "guest_moves_Å": 1.4, "film's_largest_move_Å": 2.8, "lesser_sites_passed": 2}, {"top_eV": 2.69, "top_is": "the highest point of a pull or a band, as no saddle converged", "neighbours_at_the_top_Å": "O 1.75, O 1.78, O 1.78, O 1.90", "next_site_eV": 1.51, "neighbours_there_Å": "O 1.79, O 1.81, O 1.82, O 1.84, O 1.99", "guest_moves_Å": 2.5, "film's_largest_move_Å": 3.2, "lesser_sites_passed": 1}], "film's_bonds_changed_at_the_end": {"broken": {"W–O": 14}, "made": {"W–O": 14}}, "lasting_change_in_the_film_eV": -0.8}}}, "doubts": ["Some of these results are doubtful; see the notes after them."], "notes_on_the_results": {"doubts": ["The highest top in cell 1 is the highest point of a pull or a band, as no saddle converged, so it's rough, and more often too high than too low.", "In cell 1 the guest leaves the film damaged, so a lower way probably exists, which may be a collective one.", "The search in cell 2 was still finding lower chains or sites near its end."]}, "run_times": ["further relaxations at one charge, in r²SCAN at the searches' cutoff, in our DFT code, 2 runs (109 atoms): 166 to 188 s each on one H100.", "a stretch of the search for hops, in r²SCAN at the searches' cutoff, in our DFT code, 6 runs (109 atoms): 370 to 1,605 s each on one H100.", "searches for saddles and their ends with a learned potential, and not DFT, 6 runs (109 atoms): 844 to 1,089 s each on one shared H100.", "saddles from proposed paths, in r²SCAN at the searches' cutoff, in our DFT code, 3 runs (109 atoms): 143 to 307 s each on one H100.", "relaxations of the film with the guest taken out, in r²SCAN at the searches' cutoff, in our DFT code, 3 runs (108 atoms): 680 to 1,263 s each on 4 vCPUs (AMD EPYC 9755).", "single points in r²SCAN, with the search for lower states, in our DFT code, 9 runs (108 to 109 atoms): 281 to 1,594 s each on 8 vCPUs (AMD EPYC 9755).", "single points in r²SCAN, then r²SCAN+rVV10, then PBEsol, with the search for lower states, in our DFT code, 6 runs (109 atoms): 219 to 364 s each on 8 vCPUs (AMD EPYC 9755).", "single points in HSE06, then DD-PBE0, with the search for lower states, in our DFT code, 6 runs (109 atoms): 22 to 41 s each on one H100."]}